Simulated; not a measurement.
{"series": "MoO2Cl2* + Al* → MoO2Cl* + AlCl* on Mo(110)", "what_changes": "the layer that covers the face", "about": "These values are gathered from the members' own records, and the series may have further members that aren't given here. A pair of members is compared in the methods that have both. The methods disagree on it if two put it in opposite orders, each by more than any stated margin, and it's otherwise too close to tell if one is within that margin. Signs are counted likewise. A percentage is null where the mean size is within the margin. Agreement between methods doesn't show that they're right.", "quantities": [{"quantity": "the top above the reactants, in eV", "methods_and_checks": ["Plane-wave PAW DFT. rev-vdW-DF2 made the structures and vibrations, from starts that learned potentials proposed, and r²SCAN+rVV10, optB88-vdW and RPBE are single points on those structures. optB88-vdW is close kin to rev-vdW-DF2, so their agreement shows little. RPBE has no dispersion, so it binds large fragments too weakly, to the slab and to each other. A star marks what is adsorbed. Energies are electronic, with no zero-point energy unless they say so. PET-MAD ran with D3 dispersion. A covered cell keeps its whole layer, and no barrier to getting through that is counted. Against 15 barriers of small molecules on Ru, Rh, Ir and NiAl, derived from measurements (three are those of functionals that match molecular beams, one of them RPBE), the mean absolute error was 0.41 eV (46% of the mean size) in rev-vdW-DF2, 0.50 (55%) in r²SCAN+rVV10, 0.35 (39%) in optB88-vdW and 0.16 (18%) in RPBE. On average rev-vdW-DF2 put the 7 from the gas 0.56 eV (77%) too low, the 5 splittings on the surface 0.29 eV (31%) too low and the 3 recombinations 0.28 eV (22%) too high. In rev-vdW-DF2, 29 differences between them of over 0.2 eV (0.87 on average) were 58% off, and 86% had the right sign. So rev-vdW-DF2 missed our pass mark (0.2 eV and 25%, with differences under 50% off and 85% right in sign). RPBE met it. Trends between faces are barely tested. No measured case had a halogen, a precursor or a large ligand, or was on Mo or a silicide. That check is of clean faces. Among spectators only two values were checked, water's binding among O on Ru and CO's barrier to burning among O on Rh (with 0.44 of a layer, against the measured 0.5), and the mean absolute error was 0.18 eV (20% of the mean size) in rev-vdW-DF2, 0.33 (37%) in r²SCAN+rVV10, 0.18 (21%) in optB88-vdW and 0.27 (30%) in RPBE. These are too few for a pass."], "members": [{"member": "none", "rev-vdW-DF2": 0.76, "r²SCAN+rVV10": 0.9, "optB88-vdW": 0.73, "RPBE": 0.76}, {"member": "Al*, 16 in the cell, or 14.3 a nm²", "note": "Its own record lists doubts.", "r²SCAN+rVV10": 1.21, "optB88-vdW": 0.51, "RPBE": 0.68}]}]}